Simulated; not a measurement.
{"material": "Hf₅Ge₃ on GaN(0001)", "family": "contacts to nitride semiconductors", "design": {"semiconductor": "GaN", "face": "(0001)", "contact": "Hf5Ge3"}, "name": "Hf₅Ge₃ on GaN(0001)", "semiconductor": "GaN", "semiconductor_face": "(0001)", "contact": "Hf5Ge3", "contact_structure": "Mn₅Si₃ type", "contact_space_group": "P6_3/mcm", "spin": "none, so any magnetic order is left out", "terminating_element": null, "segregated_element": null, "method": "Periodic cells of alternating semiconductor and contact, each with two interfaces and its own orientation of the contact, which takes the strain. The learned potential PET-MAD chose each cell's endings and arrangement. Our DFT code then relaxed all but the semiconductor's middle in r²SCAN (PAW, 480 eV). A barrier joins r²SCAN's Fermi level to the bulk's HSE06 band edges through the electrostatic potential in that middle, with spin–orbit coupling in the valence edge. It is the named face's, and the interface energy is the mean of that face's and the opposite one's. The interface energy is against the bulk semiconductor and the strained contact, whose strain energy is the learned potential's, at the chemical potentials given, which are in the middle of any range that is left free, and against the pure element for any added atoms. That with no reservoir has each cell at the potentials that favour it least, of those that the two crystals allow. A relaxation has settled once its forces are under 0.12 eV/Å and the next step promises under 0.03 eV, or once they are under 0.35 eV/Å and two steps have gained under 0.03 eV.", "check_against_measurements": {"summary": "This method failed its comparison with measurements on such contacts. Against published electron barriers of 13 contacts on GaN and AlN, it was 1.16 eV off (root mean square), though studies of n-type and p-type layers differ by more than that among themselves. Within one study, the difference between two contacts was 1.00 eV off, which is worse than the 0.42 eV of predicting none. AlGaN₂, BN, most compounds and interface energies are unchecked. That comparison came before the search was made to favour stoichiometric faces, and a rerun of most of its cases was still worse than predicting none. The calculated gaps of GaN and AlN are 3.15 and 5.61 eV, against a measured 3.43 (Liu et al., MRS Proceedings) and 6.02 (Physical Review B 82, 075208, 2010). So these values are this method's, and aren't known to be a real contact's.", "properties": {}}, "notes": ["with one cell, the barrier is that of the arrangement found, and another search could give a different one", "on this polar face the barrier is rough, as the potential's slope in the semiconductor's middle is followed in a straight line to the face", "every interface is clean and at 0 K; the search lets the outer 3 to 4 Å of each crystal mix, which for a reactive metal can take up most or all of the contact, as that may be only 11 Å thick", "the search is short and can miss the lowest arrangement, and the barriers have no image lowering or band bending", "the k-mesh is shifted to leave out the zone's centre, so states at a band's very edge aren't sampled; a negative barrier means that the Fermi level lies in the band, and its size is rough", "VASP supplied the band edges' small steps from the k-mesh to the true extrema, and the spin–orbit shift", "in choosing the cells, any more or less N than a stoichiometric face has was priced at whichever end of the semiconductor's range of chemical potentials favours it least", "the search could add or remove outer atoms, so the element that meets the contact needn't be the one that usually ends this face"], "electron_barrier_eV": 0.71, "hole_barrier_eV": 2.44, "hse06_band_gap_eV": 3.15, "interface_energy_J_per_m2": 1.18, "interface_energy_with_no_reservoir_J_per_m2": 1.52, "values_are": "means over the cells", "cells_without_a_result": 0, "barrier_standard_error_eV": 0.27, "barrier_standard_error_is": "from the 0.27 eV by which such a contact's cells usually scatter", "chemical_potentials_against_the_elements_eV": {"Ga": -0.65, "N": -0.65, "Hf": -0.59, "Ge": -0.98}, "cells": [{"contact_face": "(0001)", "contact_strains_percent": [6.0, 6.0], "area_angstrom2": 61.6, "formula": "Ga57Ge15Hf25N61", "electron_barrier_eV": 0.71, "hole_barrier_eV": 2.44, "interface_energy_J_per_m2": 1.18, "rough_electron_barrier_at_the_opposite_face_eV": 1.01, "depth_of_the_deepest_atom_whose_bonding_differs_from_the_bulks_angstrom": 5.2, "k_mesh": [4, 4, 1], "largest_force_eV_per_angstrom": 0.101, "relaxation_settled": true, "thickest_mixed_layer_angstrom": 0.7, "contact_atoms": 40, "contact_atoms_over_3.6_angstrom_from_the_semiconductors": 22, "structure_from_the_learned_potential": {"lattice_angstrom": [[-1.594, 8.284, 0.0], [-6.377, -5.523, 0.0], [1.661, 3.693, 35.43]], "species": ["Hf", "Hf", "Ge", "Ge", "Ge", "Hf", "Hf", "Hf", "Hf", "N", "N", "N", "N", "N", "N", "N", "Ga", "Ga", "Ga", "Ga", "Ga", "Ga", "Ga", "N", "N", "N", "N", "N", "N", "N", "Ga", "Ga", "Ga", "Ga", "Ga", "Ga", "Ga", "N", "N", "N", "N", "N", "N", "N", "Ga", "Ga", "Ga", "Ga", "Ga", "Ga", "Ga", "N", "N", "N", "N", "N", "N", "N", "Ga", "Ga", "Ga", "Ga", "Ga", "Ga", "Ga", "N", "N", "N", "N", "N", "N", "N", "Ga", "Ga", "Ga", "Ga", "Ga", "Ga", "Ga", "N", "N", "N", "N", "N", "N", "N", "Ga", "Ga", "Ga", "Ga", "Ga", "Ga", "Ga", "N", "N", "N", "N", "N", "N", "N", "Ga", "Ga", "Ga", "Ga", "Ga", "Ga", "Ga", "Ga", "Ga", "N", "Ga", "N", "N", "N", "N", "N", "Ga", "Ga", "N", "Ga", "Ga", "Hf", "N", "N", "N", "N", "Hf", "Ga", "N", "Hf", "Hf", "Hf", "Ge", "Ge", "Hf", "Ge", "Ge", "Ge", "Ge", "Hf", "Hf", "Hf", "Hf", "Hf", "Ge", "Ge", "Ge", "Hf", "Hf", "Hf", "Hf", "Hf", "Ge", "Ge", "Hf", "Ge", "Hf", "Hf"], "cartesian_positions_angstrom": [[-6.375, 3.676, -14.516], [-3.179, -0.008, -13.977], [-4.145, 2.541, -13.296], [-4.927, -2.108, -13.316], [-2.082, 7.817, -13.303], [-6.432, 0.232, -13.002], [-1.359, 2.693, -13.004], [-3.35, 5.345, -12.999], [-6.375, 3.681, -11.696], [-1.568, 2.732, -10.854], [-3.222, 5.518, -10.851], [-6.358, 0.035, -10.852], [-3.185, -0.0, -10.831], [-4.775, -2.865, -10.565], [-7.88, 2.818, -10.563], [-4.872, 2.811, -10.566], [-1.59, 4.602, -10.205], [-1.603, -0.871, -10.198], [-3.221, 1.805, -10.196], [-4.73, -0.934, -10.196], [-4.66, 4.67, -9.86], [-6.491, -3.61, -9.859], [-6.377, 1.703, -9.859], [-1.592, 4.603, -8.217], [-3.187, 1.847, -8.185], [-1.586, -0.922, -8.185], [-4.782, -0.922, -8.184], [-4.747, 4.617, -7.987], [-6.403, -3.659, -7.987], [-6.378, 1.806, -7.986], [-3.184, 0.002, -7.526], [-3.136, 5.562, -7.45], [-1.649, 2.787, -7.45], [-6.367, -0.062, -7.452], [-4.754, 2.74, -7.433], [-4.774, -2.726, -7.434], [-0.03, -0.01, -7.433], [-4.777, -2.754, -5.499], [-6.376, -0.02, -5.514], [-3.188, -0.0, -5.552], [-4.778, 2.754, -5.498], [-0.006, 0.001, -5.498], [-1.611, 2.773, -5.513], [-3.169, 5.533, -5.512], [-6.38, -3.673, -4.87], [-1.592, 4.603, -4.852], [-4.772, -0.917, -4.863], [-6.379, 1.834, -4.87], [-1.601, -0.912, -4.863], [-3.189, 1.831, -4.863], [-4.772, 4.603, -4.87], [-6.377, -3.682, -2.917], [-1.594, 4.602, -2.917], [-4.783, -0.92, -2.917], [-6.377, 1.841, -2.917], [-1.594, -0.92, -2.917], [-3.188, 1.841, -2.917], [-4.783, 4.602, -2.917], [-4.783, -2.761, -2.277], [-6.377, 0.0, -2.277], [-3.188, 0.0, -2.277], [-4.783, 2.761, -2.277], [0.0, 0.0, -2.277], [-1.594, 2.761, -2.277], [-3.188, 5.522, -2.277], [-4.783, -2.761, -0.32], [-6.377, 0.0, -0.32], [-3.188, 0.0, -0.32], [-4.783, 2.761, -0.32], [0.0, 0.0, -0.32], [-1.594, 2.761, -0.32], [-3.188, 5.522, -0.32], [-6.377, -3.682, 0.32], [-1.594, 4.602, 0.32], [-4.783, -0.92, 0.32], [-6.377, 1.841, 0.32], [-1.594, -0.92, 0.32], [-3.188, 1.841, 0.32], [-4.783, 4.602, 0.32], [-6.377, -3.682, 2.277], [-1.594, 4.602, 2.277], [-4.783, -0.92, 2.277], [-6.377, 1.841, 2.277], [-1.594, -0.92, 2.277], [-3.188, 1.841, 2.277], [-4.783, 4.602, 2.277], [-4.783, -2.761, 2.917], [-6.377, 0.0, 2.917], [-3.188, 0.0, 2.917], [-4.783, 2.761, 2.917], [0.0, 0.0, 2.917], [-1.594, 2.761, 2.917], [-3.188, 5.522, 2.917], [-4.731, -2.712, 4.788], [-6.4, -0.018, 4.91], [-3.157, 0.05, 4.842], [-4.844, 2.718, 4.911], [-0.024, 0.011, 4.94], [-1.593, 2.763, 4.892], [-3.182, 5.493, 5.012], [-6.329, -3.611, 5.466], [-1.543, 4.546, 5.582], [-4.775, -0.91, 5.554], [-6.449, 1.793, 5.604], [-1.633, -0.9, 5.496], [-3.194, 1.883, 5.521], [-4.853, 4.559, 5.462], [-3.338, 5.329, 7.731], [-3.772, -0.087, 7.577], [-3.343, 1.824, 7.492], [-5.334, -3.193, 7.646], [-6.642, 1.743, 7.614], [-1.661, 4.437, 7.693], [-5.015, 4.485, 7.507], [-1.923, -1.052, 7.664], [-4.823, -0.348, 9.185], [-4.988, 2.64, 8.199], [-1.907, 7.992, 8.447], [-6.752, -3.946, 8.73], [-6.657, -0.001, 8.583], [-1.959, 2.65, 8.577], [-3.434, -1.695, 9.894], [-4.786, 2.478, 10.063], [-4.612, -3.217, 10.315], [-7.12, 0.203, 10.493], [-1.838, 2.85, 10.655], [-6.492, -3.968, 10.815], [-2.003, 7.14, 10.958], [-3.457, 5.574, 11.019], [-5.17, 0.75, 11.066], [-4.808, 3.965, 11.417], [-1.648, 4.524, 11.893], [-5.182, -1.933, 12.129], [-2.705, 1.682, 12.045], [-2.676, -1.035, 12.702], [-6.572, 2.658, 12.759], [-3.734, 4.924, 14.249], [-5.636, -0.366, 14.227], [-1.395, 1.1, 14.274], [-4.273, 2.142, 14.272], [-4.976, -3.457, 14.366], [-7.955, 1.341, 14.454], [-3.069, -0.907, 15.539], [-1.451, 3.71, 15.435], [-2.363, 6.128, 16.99], [-3.183, 1.729, 16.91], [-5.312, -2.317, 16.935], [-6.74, -4.809, 16.984], [-5.871, 0.626, 16.911], [-4.592, 4.206, 16.931], [-3.108, -0.898, 18.251], [-1.503, 3.674, 18.358], [-1.4, 1.123, 19.723], [-5.731, -0.454, 19.706], [-7.892, 1.421, 19.572], [-3.792, 4.864, 19.72], [-4.338, 2.062, 19.534], [-5.072, -3.459, 19.548]]}, "structure_relaxed_in_r2scan": {"lattice_angstrom": [[-1.594, 8.284, 0.0], [-6.377, -5.523, 0.0], [1.852, 3.859, 35.42]], "species": ["Hf", "Hf", "Ge", "Ge", "Ge", "Hf", "Hf", "Hf", "Hf", "N", "N", "N", "N", "N", "N", "N", "Ga", "Ga", "Ga", "Ga", "Ga", "Ga", "Ga", "N", "N", "N", "N", "N", "N", "N", "Ga", "Ga", "Ga", "Ga", "Ga", "Ga", "Ga", "N", "N", "N", "N", "N", "N", "N", "Ga", "Ga", "Ga", "Ga", "Ga", "Ga", "Ga", "N", "N", "N", "N", "N", "N", "N", "Ga", "Ga", "Ga", "Ga", "Ga", "Ga", "Ga", "N", "N", "N", "N", "N", "N", "N", "Ga", "Ga", "Ga", "Ga", "Ga", "Ga", "Ga", "N", "N", "N", "N", "N", "N", "N", "Ga", "Ga", "Ga", "Ga", "Ga", "Ga", "Ga", "N", "N", "N", "N", "N", "N", "N", "Ga", "Ga", "Ga", "Ga", "Ga", "Ga", "Ga", "Ga", "Ga", "N", "Ga", "N", "N", "N", "N", "N", "Ga", "Ga", "N", "Ga", "Ga", "Hf", "N", "N", "N", "N", "Hf", "Ga", "N", "Hf", "Hf", "Hf", "Ge", "Ge", "Hf", "Ge", "Ge", "Ge", "Ge", "Hf", "Hf", "Hf", "Hf", "Hf", "Ge", "Ge", "Ge", "Hf", "Hf", "Hf", "Hf", "Hf", "Ge", "Ge", "Hf", "Ge", "Hf", "Hf"], "cartesian_positions_angstrom": [[-6.371, 3.685, -14.593], [-3.175, -0.004, -14.243], [-4.101, 2.576, -13.44], [-4.982, -2.074, -13.462], [-2.074, 7.76, -13.461], [-6.479, 0.181, -13.001], [-1.373, 2.781, -12.994], [-3.28, 5.334, -12.982], [-6.376, 3.68, -11.726], [-1.57, 2.725, -10.846], [-3.227, 5.528, -10.841], [-6.346, 0.036, -10.846], [-3.183, 0.003, -10.727], [-4.782, -2.875, -10.558], [-7.865, 2.817, -10.551], [-4.879, 2.824, -10.552], [-1.588, 4.605, -10.247], [-1.594, -0.862, -10.198], [-3.23, 1.813, -10.198], [-4.729, -0.942, -10.201], [-4.671, 4.673, -9.871], [-6.487, -3.619, -9.871], [-6.368, 1.711, -9.87], [-1.591, 4.604, -8.207], [-3.187, 1.858, -8.163], [-1.578, -0.925, -8.162], [-4.792, -0.928, -8.164], [-4.751, 4.619, -7.988], [-6.401, -3.663, -7.988], [-6.375, 1.81, -7.987], [-3.186, 0.002, -7.546], [-3.134, 5.556, -7.456], [-1.644, 2.792, -7.456], [-6.372, -0.06, -7.456], [-4.753, 2.745, -7.44], [-4.777, -2.727, -7.44], [-0.026, -0.012, -7.44], [-4.777, -2.756, -5.493], [-6.377, -0.018, -5.505], [-3.187, 0.001, -5.551], [-4.779, 2.757, -5.493], [-0.004, 0.002, -5.493], [-1.607, 2.773, -5.505], [-3.17, 5.531, -5.505], [-6.38, -3.674, -4.874], [-1.593, 4.603, -4.856], [-4.77, -0.915, -4.871], [-6.379, 1.834, -4.874], [-1.602, -0.913, -4.872], [-3.188, 1.83, -4.871], [-4.773, 4.604, -4.874], [-6.377, -3.682, -2.917], [-1.594, 4.602, -2.917], [-4.783, -0.92, -2.917], [-6.377, 1.841, -2.917], [-1.594, -0.92, -2.917], [-3.188, 1.841, -2.917], [-4.783, 4.602, -2.917], [-4.783, -2.761, -2.277], [-6.377, 0.0, -2.277], [-3.188, 0.0, -2.277], [-4.783, 2.761, -2.277], [0.0, 0.0, -2.277], [-1.594, 2.761, -2.277], [-3.188, 5.522, -2.277], [-4.783, -2.761, -0.32], [-6.377, 0.0, -0.32], [-3.188, 0.0, -0.32], [-4.783, 2.761, -0.32], [0.0, 0.0, -0.32], [-1.594, 2.761, -0.32], [-3.188, 5.522, -0.32], [-6.377, -3.682, 0.32], [-1.594, 4.602, 0.32], [-4.783, -0.92, 0.32], [-6.377, 1.841, 0.32], [-1.594, -0.92, 0.32], [-3.188, 1.841, 0.32], [-4.783, 4.602, 0.32], [-6.377, -3.682, 2.277], [-1.594, 4.602, 2.277], [-4.783, -0.92, 2.277], [-6.377, 1.841, 2.277], [-1.594, -0.92, 2.277], [-3.188, 1.841, 2.277], [-4.783, 4.602, 2.277], [-4.783, -2.761, 2.917], [-6.377, 0.0, 2.917], [-3.188, 0.0, 2.917], [-4.783, 2.761, 2.917], [0.0, 0.0, 2.917], [-1.594, 2.761, 2.917], [-3.188, 5.522, 2.917], [-4.812, -2.785, 4.878], [-6.392, -0.022, 4.892], [-3.168, -0.002, 4.822], [-4.826, 2.72, 4.868], [-0.033, -0.028, 4.893], [-1.603, 2.764, 4.871], [-3.207, 5.487, 4.896], [-6.415, -3.708, 5.51], [-1.596, 4.585, 5.548], [-4.779, -0.937, 5.556], [-6.426, 1.809, 5.555], [-1.629, -0.956, 5.522], [-3.197, 1.84, 5.455], [-4.82, 4.556, 5.488], [-3.3, 5.391, 8.127], [-3.658, -0.152, 7.594], [-3.231, 1.761, 7.401], [-4.864, -3.114, 8.158], [-6.536, 1.841, 7.527], [-1.642, 4.544, 7.536], [-4.844, 4.437, 7.436], [-1.806, -1.01, 7.542], [-4.902, -0.292, 9.144], [-4.82, 2.588, 8.103], [-1.817, 8.244, 8.271], [-6.506, -3.735, 7.484], [-6.642, 0.106, 8.381], [-1.701, 2.692, 8.192], [-3.58, -1.547, 10.074], [-4.575, 2.4, 10.008], [-4.832, -3.238, 10.103], [-7.318, 0.481, 10.208], [-1.61, 2.801, 10.172], [-6.478, -3.745, 11.303], [-2.178, 7.45, 10.797], [-3.565, 5.298, 10.082], [-5.482, 0.828, 11.039], [-4.914, 4.026, 11.167], [-1.921, 4.609, 11.293], [-5.652, -1.511, 12.404], [-2.999, 1.911, 11.252], [-2.883, -0.554, 12.644], [-6.426, 2.792, 12.725], [-3.568, 5.174, 13.845], [-5.295, -0.011, 14.256], [-1.173, 1.267, 14.115], [-3.915, 2.367, 13.95], [-4.772, -3.257, 14.226], [-7.864, 1.453, 14.293], [-2.825, -0.722, 15.43], [-1.254, 3.882, 15.168], [-2.201, 6.28, 16.857], [-2.957, 1.923, 16.71], [-5.14, -2.104, 16.774], [-6.516, -4.664, 16.799], [-5.7, 0.878, 16.822], [-4.405, 4.387, 16.699], [-2.926, -0.737, 18.134], [-1.294, 3.854, 18.163], [-1.213, 1.295, 19.539], [-5.538, -0.267, 19.548], [-7.718, 1.556, 19.42], [-3.605, 5.028, 19.523], [-4.134, 2.246, 19.372], [-4.879, -3.264, 19.373]]}}], "notes_on_the_results": {"notes": ["the search could add or remove atoms at the chemical potentials given, as if from a reservoir, and the interface energy includes what that gained; had the two crystals been their only source, with pure elements left over, the same cells would give 1.52 J/m², or less if those elements reacted in turn"]}, "run_times": ["structure search with the learned potential PET-MAD (158 atoms): 1,069 s on 16 vCPUs (AMD EPYC).", "r²SCAN relaxation in our DFT code (158 atoms): 352 s on 16 vCPUs (AMD EPYC).", "r²SCAN single point in our DFT code (158 atoms): 1,482 s on 16 vCPUs (Intel Xeon)."]}